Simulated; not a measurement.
{"formula": "SrZn2As2", "space_group": "P-3m1", "property": "lattice thermal conductivity", "of": {"temperature_K": 600}, "method": {"name": "the phonons' Boltzmann equation with three-phonon, four-phonon and isotope scattering, and wave-like tunnelling between branches, on forces from r²SCAN", "program": "The DFT code, phono3py 4.13 and FourPhonon 1.3, with our own scripts for the force constants", "known_error": "In our tests near 300 K, some in PBEsol, crystals that were too anharmonic for this method or had imaginary modes came out at 0.3 to 4 times the measured value."}, "notes": ["The crystal is taken as perfectly ordered, and any mixing of its elements on one kind of site, as in a solid solution, would usually lower the conductivity, and greatly if their masses differ widely.", "Wavevectors q are in the reciprocal axes of the conventional cell."], "caution": "Some of these results are doubtful; see the notes after them.", "values": {"conductivity_W_per_m_K": null}, "structure": {"cell": {"a": 4.214, "c": 7.271}, "sites": [["Sr", "1a", 0, 0, 0], ["Zn", "2d", "1/3", "2/3", 0.3713], ["As", "2d", "1/3", "2/3", 0.7278]], "relaxed_in": "r²SCAN", "starting_structure": "a calculated one from the Materials Project"}, "ground_state": {"method": "r²SCAN", "program": "dft", "energy_above_hull_meV_per_atom": 0, "magnetic_order": "none"}, "notes_on_the_results": {"notes": ["The conductivity isn't settled, since in displacements as large as thermal motion's at 600 K the cubic forces are 31.9% of the harmonic ones, and we trust force constants of the lattice at rest only up to 30%. Its phonons' widths are on average 4.8% of their frequencies. The fitted force constants give no imaginary phonon.", "The solution itself came to 2.41 W/(m K), as a mean over directions. That and the figures below may be far off, and count as no values. In our tests, crystals that were too anharmonic mostly came out at 0.4 to 0.9 times their measured conductivities, but CuI at 4 times. The force constants were fitted to the forces in 114 randomly displaced supercells, with Born charges found by perturbation theory with r²SCAN.", "By direction, the solution came to 2.81 W/(m K) in the plane of a and b, and 1.60 along c.", "The heat capacity is 1.83 MJ/(m³ K). In displacements as large as classical thermal motion's, the cubic forces are 32% of the harmonic ones. The strongest bonds set that figure, which says little of a loosely held atom. Over all the modes, most of which carry little heat, the phonons' widths are on average 4.8% of their frequencies. Four-phonon collisions make 13% of the scattering of those that carry the heat.", "Half of the heat is carried by phonons below 51 cm⁻¹, and nine tenths below 115, in a spectrum that reaches 226. Half is carried by free paths of over 21 nm, in modes that hold 1.3% of the heat capacity. Half is carried by phonons that are faster than 2.3 km/s, and half by those that live longer than 8.4 ps. These medians follow whichever modes still carry the heat, so more scattering can raise them.", "By frequency, in steps of 20 cm⁻¹ from zero, the shares of the heat are 8, 28, 28, 16, 9, 2, 5 and 3%, with 2% above 160. By branch, counted from the lowest at each wavevector, the first 6 carry 31, 25, 24, 4, 5 and 0%, and the other 9 together 10%.", "These are the 8 modes with the largest shares of the heat on this mesh of 2,601 wavevectors, each with its number of equivalent wavevectors, its frequency, speed and lifetime, and their joint share: branch 3 at q = (1/17, 0, 0), ×6, 25 cm⁻¹, 4.8 km/s, 24 ps, 3.7%; branch 1 at q = (1/17, 0, 0), ×6, 13 cm⁻¹, 2.5 km/s, 60 ps, 2.5%; branch 2 at q = (1/17, 0, 0), ×6, 16 cm⁻¹, 2.9 km/s, 37 ps, 2.1%; branch 3 at q = (0, 1/17, 1/9), ×6, 30 cm⁻¹, 4.0 km/s, 21 ps, 2.1%; branch 3 at q = (1/17, 1/17, 1/9), ×12, 47 cm⁻¹, 4.4 km/s, 9.4 ps, 1.8%; branch 3 at q = (0, 0, 1/9), ×2, 22 cm⁻¹, 4.3 km/s, 37 ps, 1.7%; branch 3 at q = (1/17, 0, 1/9), ×6, 33 cm⁻¹, 4.5 km/s, 13 ps, 1.6%; branch 1 at q = (1/17, 0, 1/9), ×6, 17 cm⁻¹, 2.4 km/s, 45 ps, 1.6%. The modes nearest Γ also stand for the longer waves that the mesh misses, so their shares, and those of the lowest frequencies, depend on the mesh.", "It would be 16% higher without four-phonon scattering, the same with one isotope of each element, and 1% lower by relaxation times, which treat every collision as resisting the flow. Tunnelling between modes gives 7% of it, or 0.16 W/(m K), which is left out of the shares of the heat above. Our own correction for the longest sound waves, which phono3py's mesh samples poorly, gives 9% of the conductivity. In grains of 100 nm, whose walls scatter every phonon, it is 1.87 W/(m K), or 78% as much. Of the heat in those grains, tunnelling aside, half is carried below 57 cm⁻¹ and nine tenths below 130, and the lowest three branches carry 75%. With the bulk crystal's tunnelling, the conductivity within such a grain is 2.23 W/(m K) along a, 2.23 along b and 1.17 along c. Tunnelling isn't calculated again for the mean values without four-phonon scattering, with one isotope of each element and in grains, but is held at 0.16 W/(m K).", "By the fitted force constants, the lowest optical mode at Γ is 65 cm⁻¹, moving the atoms mostly perpendicular to c, with 52% of its kinetic energy on Zn and 48% on As; and the lowest mode of the waves that double the cell, at A, is 33 cm⁻¹, moving the atoms mostly perpendicular to c, with 44% of its kinetic energy on As, 32% on Zn and 24% on Sr. Under 40 cm⁻¹ the fit can be off by tens of cm⁻¹, and can hide a weak instability.", "At 600 K its phonons are strongly damped. Heat then also shifts their frequencies, which is left out, and can change the value by a third or more.", "A separate calculation of its harmonic spectrum, by frozen waves, found no imaginary mode at its own wavevectors.", "The remaining notes are on the crystal's structure and ground state.", "Learned potentials relaxed some other structures of this formula and put them higher, and DFT didn't calculate them, so one may still be lower.", "At its size, the gap in r²SCAN is typically 20 to 40% too narrow, by our tests, and can be under half the real one."]}, "run_times": {"this_property": ["Drawing of randomly displaced supercells: 1 s on 4 vCPUs (Intel Xeon).", "r²SCAN single point, 112 runs: from 9 s (20 atoms, 2×2×2 k-mesh) to 34 s (30 atoms, 12 k-points) on 4 vCPUs (AMD EPYC), summing to 37 min.", "r²SCAN single point, 6 runs (30 atoms): from 11 s (18 k-points) to 16 s (3×3×3 k-mesh) on 16 vCPUs (AMD EPYC), summing to 85 s.", "r²SCAN DFPT permittivity and Born charges with their ground state (5 atoms, 375 k-points, further k-points of its own for the field's response): 34 s on 16 vCPUs (AMD EPYC).", "phono3py and FourPhonon, phonon Boltzmann transport with three-phonon scattering and randomly sampled four-phonon processes, after a fit of force constants to given forces (5 atoms, 2,601 three-phonon q-points): 3.0 min on 16 vCPUs (AMD EPYC).", "Together these used 3.8 vCPU-hours."]}}